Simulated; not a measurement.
{"formula": "LaHf2Fe9", "space_group": "R-3m", "property": "electric field gradients and quadrupole couplings", "method": {"name": "r²SCAN", "program": "dft", "known_error": "In our tests on 74 crystals, none a known magnet or with a U, 83 quadrupole couplings lay typically 10% from the measured ones, but small ones can be far off, and in four salts with nearly degenerate d orbitals Fe's Mössbauer splittings were mostly 1.6 to 3 times too large."}, "notes": ["The gradients are for atoms at rest. Vzz is the tensor's principal value of largest size. A coupling is the size of eQVzz/h, for the isotope's tabulated quadrupole moment Q (Stone, IAEA, INDC(NDS)-0833, 2021). A site's number counts its element's sites in the structure's order.", "Spin–orbit coupling is left out, which can move the gradients at and beside Hf. In our tests it moved some heavy elements' by next to nothing, and Bi's in Bi₂Se₃ by over half.", "At Hf, Fe1, Fe2 and Fe3, a coarser mesh of k-points may change the gradient by up to a quarter, or by 0.04 × 10²¹ V/m² where it is small.", "The gradients are those of the magnetic state, whose order, uneven filling of the orbitals or slight distortion can give a site a gradient or an asymmetry that the structure's symmetry forbids. Where it makes a site's atoms differ, the largest is given. An NQR line leaves out the hyperfine field of that order, which would split it.", "The remaining notes are on the crystal's structure and ground state.", "r²SCAN puts the magnetic metals Cr, Fe and Co too low in energy beside many of their compounds, so one that has been made can seem unstable, most of all where that element is among its competing phases.", "r²SCAN can give a metal moments that are too large, or that the real one lacks, and can choose the wrong order."], "structure": {"cell": {"a": 5.048, "c": 24.253}, "sites": [["La", "3a", 0, 0, 0], ["Hf", "6c", 0, 0, 0.1435], ["Fe", "3b", 0, 0, 0.5], ["Fe", "6c", 0, 0, 0.333], ["Fe", "18h", 0.1656, 0.8344, 0.2471]], "relaxed_in": "r²SCAN", "starting_structure": "a guess, made by putting other elements into a known structure and scaling its cell"}, "values": {"sites": {"La": {"Vzz_1e21_V_per_m2": -8.05, "asymmetry": 0.0, "Vzz_axis": "along c", "isotope": "139La", "quadrupole_coupling_size_MHz": 40.1, "highest_NQR_line_MHz": 8.6}, "Hf": {"Vzz_1e21_V_per_m2": 4.7, "asymmetry": 0.0, "isotope": "177Hf", "quadrupole_coupling_size_MHz": 383, "highest_NQR_line_MHz": 82.1}, "Fe1": {"Vzz_1e21_V_per_m2": -5.48, "asymmetry": 0.0}, "Fe2": {"Vzz_1e21_V_per_m2": -9.53, "asymmetry": 0.0}, "Fe3": {"Vzz_1e21_V_per_m2": -5.77, "asymmetry": 0.53}}}, "ground_state": {"method": "r²SCAN", "program": "dft", "energy_above_hull_meV_per_atom": 66, "magnetic_order": "ferrimagnetic"}, "run_times": {"this_property": ["r²SCAN single point with electric field gradients, 2 runs (12 atoms, spin-polarised): 25 s (500 k-points) and 82 s (1,323 k-points) on 16 vCPUs."]}}